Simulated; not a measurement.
{"material": "amorphous Ge₃₉Sb₂₃S₃₈", "family": "selector and phase-change alloys", "design": {"base": "Ge", "second": "Sb", "second_percent": 23, "third": "S", "third_percent": 38, "fourth": null, "fourth_percent": 0}, "nominal_atomic_percent": {"Ge": 39.0, "S": 38.0, "Sb": 23.0}, "method": "A learned potential (a NEP) cooled 6 melts of about 100 atoms (starting temperature 1200 K) at 0.7 K/ps, under 0.3 GPa, and another, PET-MAD, annealed them. r²SCAN+rVV10 then relaxed each glass's atoms and volume at 0 K. The melts were cooled under a load, which was chosen to bring six trial glasses near their measured densities. So fast a quench leaves more disorder than a real glass has, and the composition may really crystallise or unmix. VASP then calculated the cells in r²SCAN+rVV10 at one k-point, without spin. A cell counts as relaxed if no force is over 0.15 eV/Å. A learned potential proposes how the ions follow a strain or a field, and directions in which it slides are pinned. That can leave one cell's modulus a fifth too high. The moduli are Voigt's averages, an upper bound. Neighbours are counted within 0.4 Å of the sum of their covalent radii but not across four-membered rings, and their means are over the atoms. The mean bond length averages each kind of bond's median. The formation energy is from the elements' crystals and molecules, whose runs had their own cutoff and k-meshes, with no correction. The electrons' responses are plain r²SCAN's. The spectrum is of independent electrons on a finer mesh, with the empty bands raised by HSE06's shift. Tauc's line is fitted where α is 100,000 to 400,000 per cm. The index is at 1550 nm, from that spectrum alone. The index leaves out the defects' absorption, below the Tauc gap or under 0.25 eV in r²SCAN. A nearly gapless cell's index can be a fifth from the others'.", "check_against_measurements": {"summary": "Against measurements on chalcogenide films and glasses, this method's mean error, and its root-mean-square error in a change, were: density 3% low and 4% (32 cases, and 1 with no value); Young's modulus 14% low and 20% (32 cases); index 7% high and 11% (18 cases); dielectric constant κ 4% high and 24% (8 cases, and 2 with no value); Tauc gap 22% low and 29% (27 cases). Over amorphous materials of all sorts, they were 1% high and 2% for 50 bond lengths, and 1% high and 13% for 53 coordination numbers. Between like materials the Tauc gap did no better than predicting no change. There were too few cases to judge dielectric constant κ. No formation energy or thermal conductivity was compared.", "properties": {"density": {"bar": "met", "least_change_taken_as_resolved": "10%"}, "Young's modulus": {"bar": "missed, with an error in a change of 20%, against a bar of 13% and 44% for predicting no change", "least_change_taken_as_resolved": "22%"}, "refractive index": {"bar": "missed, with an error in a change of 11%, against a bar of 3.5% and 22% for predicting no change", "least_change_taken_as_resolved": "13%"}, "mean bond length": {"bar": "missed, with an error in a change of 2.7% among films, against a bar of 2% and 22% for predicting no change", "least_change_taken_as_resolved": "4%"}, "mean coordination number": {"bar": "missed, with an error in a change of 13% (15% among films), against a bar of 10% and 69% for predicting no change", "least_change_taken_as_resolved": "17%"}}, "failed": {"Tauc gap, between like materials": "an error in a change of 29%, against a bar of 9% and 24% for predicting no change"}}, "remarks": ["Tauc's line is fitted to the cells' mean r²SCAN spectrum of independent electrons, raised by that much, where α is 100,000 to 400,000 cm⁻¹."], "caution": "Some of these results are doubtful; see the notes after them.", "density_g_per_cm3": {"mean": 4.375, "standard_error": 0.032, "cells": 6}, "youngs_modulus_gpa": {"mean": 35.943, "standard_error": 1.176, "cells": 6}, "refractive_index": {"mean": 4.017, "standard_error": 0.058, "cells": 4}, "tauc_gap_ev": {"mean": 0.682, "standard_error": 0.035, "cells": 4}, "mean_coordination": {"mean": 3.033, "standard_error": 0.008, "cells": 6}, "mean_bond_length_angstrom": {"mean": 2.481, "standard_error": 0.002, "cells": 6}, "formation_energy_ev_per_atom": {"mean": -0.075, "standard_error": 0.004, "cells": 6}, "reuss_lower_bound_on_youngs_modulus_gpa": 34.202, "neighbours": {"Ge": {"Ge": {"number": 1.085, "median_distance_angstrom": 2.496}, "S": {"number": 1.859, "median_distance_angstrom": 2.284}, "Sb": {"number": 0.838, "median_distance_angstrom": 2.702}}, "S": {"Ge": {"number": 1.908, "median_distance_angstrom": 2.284}, "Sb": {"number": 0.281, "median_distance_angstrom": 2.519}}, "Sb": {"Ge": {"number": 1.42, "median_distance_angstrom": 2.702}, "S": {"number": 0.464, "median_distance_angstrom": 2.519}, "Sb": {"number": 1.275, "median_distance_angstrom": 2.912}}}, "spectrum": {"note": "Near and below the gap it includes the defect states that so fast a quench leaves.", "photon_energy_ev": [0.2, 0.7, 1.2, 1.7, 2.2, 2.7, 3.2, 3.7], "epsilon_2": [0.0, 5.199, 5.093, 7.196, 9.788, 11.295, 11.699, 11.931]}, "notes_on_the_results": {"remarks": ["Cell 1 gave no ions' response. The learned potential, which proposes the ions' moves, kept sliding into other minima.", "Cell 3 gave no response to a field. Its Born charges missed their sum rule by over 0.1 e an atom, as a stalled run's can, and it is left out.", "Cell 4 gave no response to a field. Its ε∞ was very uneven or far too large, as a level in the gap can make it, and is left out.", "Cell 1's response to a field is kept, but is doubtful. Its gap in r²SCAN is under 0.25 eV on the spectrum's finer mesh, and defect levels often inflate such a cell's ε∞, which here is 18.9.", "Where a cell's gap on that mesh is over 0.25 eV, ε∞ is 13.1.", "HSE06's highest filled and lowest empty levels at Γ, which may be a defect's, lie 0.54, 0.92, 0.63, 0.60 eV apart in the cells. It puts the six levels on each side of the gap 0.32 eV further apart, on average, than r²SCAN does.", "The cells' own indices are 4.118, 3.852, 4.040, 4.062, and those cells' mean density is 4.373 g/cm³.", "These cells' mean spectrum absorbs at the index's wavelength (α is about 50,000 cm⁻¹), so that figure is the real part."]}, "run_times": ["melt and quench on a learned NEP in LAMMPS, and an anneal on PET-MAD-S 1.6, 6 runs (97 to 103 atoms): 1,040 to 1,227 s each on 4 vCPUs (AMD EPYC).", "r²SCAN+rVV10 relaxation in VASP, 6 runs (97 to 103 atoms): 541 to 1,371 s each on 16 vCPUs (AMD EPYC, Intel Xeon).", "r²SCAN response to a field in VASP, 4 runs (97 to 103 atoms): 2,335 to 5,264 s each on 16 vCPUs (AMD EPYC).", "r²SCAN+rVV10 force constants in VASP, with no result: 303 s on 16 vCPUs (AMD EPYC).", "r²SCAN+rVV10 elastic constants in VASP, 6 runs (97 to 103 atoms): 685 to 1,487 s each on 16 vCPUs (AMD EPYC, Intel Xeon).", "HSE06 levels in VASP, 4 runs (97 to 103 atoms): 114 to 211 s each on 16 vCPUs (AMD EPYC).", "r²SCAN optical spectrum in VASP, 4 runs (97 to 103 atoms): 364 to 1,165 s each on 16 vCPUs (AMD EPYC, Intel Xeon).", "r²SCAN+rVV10 force constants in VASP, 2 runs (103 atoms): 606 to 1,008 s each on 16 vCPUs (AMD EPYC)."]}